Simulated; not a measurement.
{"material": "amorphous SiO₂/largely crystalline HfO₂ with an oxide layer of Gd, at 10.9×10¹⁴ cations/cm²", "family": "thinner and thicker dipole layers between amorphous silica and largely crystalline hafnia", "design": {"dopant": "Gd", "codopant": null, "share": 50, "cations": 12}, "added_cations_1e14_per_cm2": {"Gd": 10.88}, "method": "Learned potentials made this structure. NEP89 quenched the two films, and PET-MAD relaxed them, and then, with every mass set to 25 u, melted the middle of the stack at 5000 K, held it at 3200 K for 4.5 ps, cooled it to 1400 K in 9 ps and then to 100 K, and relaxed it. r²SCAN in VASP at 420 eV (PAW, Γ point, dipole correction) then relaxed it for up to 12 steps, towards 0.12 eV/Å. Atoms tagged 0 stayed where the potentials put them, and those tagged 2 moved as one body. A threshold shift is the vacuum step of a blank, which is the same stack with a layer of HfO₂, less this stack's. The learned potential is poor for open 4f shells, so it melted Y in place of Gd, and only the DFT relaxation tells the two apart. There Gd is trivalent, with its 4f electrons held in the core, so their levels are left out of the gap. Our DFT code has no PAW file of Eu, Gd or Yb with 4f in the core, so VASP calculated these cells. The undoped ones are our DFT code's. The blank's layer has as many cations as this one. What HSE06 adds to the blank is taken from a blank with eight. No cell was tested for whether bonds still join the silica to the hafnia.", "check_against_measurements": "At this dose the method failed its check. With La, Al and Y, mean shifts from the blank were 0.37 V off, where predicting no shift gives 0.29, though the three came out in the measured order. From the stack with no layer, which wasn't the check's zero, they were 0.20 V off. The measured values were interpolated or scaled from other doses, and the other elements and quantities are unchecked at this one. Measured with Gd alone, in other stacks: about −0.35 V from a cap of unknown dose, though +0.11 V without the gate's silicon overlayer (Caraveo-Frescas et al., Applied Physics Letters, 2012).", "limits": "There is no silicon channel, gate metal or fixed charge, and the layer was put at the interface by hand. The potentials have no explicit long-range electrostatics. PET-MAD's energies favour large dipoles more than r²SCAN's do, so it probably exaggerates differences between layers. The slab's free faces can set its gap. The melt's height is fixed by an assumed volume for each oxide, which the added thickness mostly repeats.", "note": "This is one small glass. Its step scatters from glass to glass by 0.6 to 1.2 V, depending on the layer, so only the mean of many is a prediction. A state's shares are of its weight inside VASP's PAW spheres, and another division would give other shares.", "zero_of_the_shifts": "The blank only adds HfO₂ to HfO₂, which should shift nothing, yet its vacuum step lies 0.41 ± 0.05 V from that of the stack with no layer, for an unknown cause. So the zero of these shifts is unsure by about that much, and those from the blank were mostly more negative than the measured ones.", "threshold_shift_of_all_cells_V": {"mean": -0.701, "standard_error": 0.078, "cells": 128, "mean_from_the_stack_with_no_layer": -0.291}, "r2SCAN": {"vacuum_step_hafnia_less_silica_eV": 0.106, "slab_gap_eV": 3.963, "highest_filled_state_shares": {"O": 0.94, "Si": 0.0, "Hf": 0.06, "Gd": 0.0}, "lowest_empty_state_shares": {"O": 0.27, "Si": 0.07, "Hf": 0.39, "Gd": 0.27}, "threshold_shift_V": -2.193, "largest_force_left_eV_per_angstrom": 0.137, "dopants": {"Gd": {"effective_coordination_number": 5.44, "oxygen_bond_angstrom": 2.294, "share_of_its_oxygens_on_Si": 0.32, "share_of_its_oxygens_on_Hf": 0.65}}, "Si_O_Si_bridges": 42, "oxygens_on_one_Si": 12, "O_O_bonds": 0}, "structure_from_the_learned_potentials": {"cell_angstrom": [10.5, 10.5, 31.0], "elements": "O O Si O Si O O O O O Si Si O O O O O O O Si O O Si O O O O O Si O O O O Si O Si O Si O O Si O O O Si O O O Si O Si Si Si Si Si O O O O O O O O O Si Si Si Si O Si O Si O O O Hf O O O O O O O Hf Hf O O O O O Hf Hf O O O O O O Hf Hf O O Hf O Hf O O Hf Hf O Hf Hf O O Hf O Hf O O Hf O O O O O O Hf O Hf O O Hf O O O Hf O Hf Hf O O Hf Hf O O Gd Gd Gd O Gd Gd O O O O O O O Gd O O O O O O Gd Gd Gd O O Gd O Gd Gd", "tags": "111011001000011111000100110010101011101010011011010000000011000001111111212212121112222111212211112111111221122112221222212122221122111211222112111111111111111111111111111111", "positions_angstrom": [[1.66, 3.546, 12.441], [10.378, 4.86, 9.891], [1.175, 0.745, 9.417], [2.556, 7.418, 8.916], [3.772, 1.264, 12.611], [9.515, 2.16, 13.66], [2.048, 0.667, 8.089], [3.734, 3.728, 6.155], [1.344, 9.686, 10.047], [0.396, 8.59, 7.871], [4.088, 7.032, 8.566], [5.14, 9.681, 7.036], [4.251, 5.845, 7.478], [3.449, 7.521, 17.208], [4.855, 0.193, 12.1], [7.855, 4.003, 12.666], [0.213, 7.456, 10.218], [0.723, 6.315, 12.331], [7.866, 5.01, 7.766], [4.957, 4.532, 6.84], [5.914, 10.472, 8.238], [8.207, 10.463, 9.551], [1.022, 4.642, 8.729], [4.654, 8.32, 7.776], [8.723, 2.07, 11.053], [6.352, 9.079, 10.498], [7.579, 8.41, 8.067], [7.849, 2.363, 8.506], [8.28, 2.357, 12.598], [9.134, 9.117, 5.994], [10.136, 3.528, 18.0], [1.551, 3.405, 7.817], [7.128, 4.32, 10.131], [1.189, 8.236, 9.219], [6.374, 8.985, 13.339], [10.31, 6.077, 11.015], [4.432, 8.068, 11.881], [7.139, 3.821, 8.586], [3.693, 5.542, 12.094], [9.204, 5.132, 5.623], [2.371, 3.197, 11.038], [6.347, 9.361, 5.961], [3.873, 10.435, 6.363], [2.28, 4.388, 9.879], [5.601, 9.249, 11.965], [7.524, 7.031, 5.88], [6.257, 6.005, 12.046], [1.628, 1.847, 10.457], [2.306, 0.413, 6.505], [3.789, 2.472, 11.494], [7.704, 5.474, 6.218], [7.001, 9.549, 9.061], [0.225, 5.644, 6.011], [2.143, 3.384, 6.275], [7.676, 8.526, 6.441], [5.615, 3.677, 8.056], [6.231, 4.824, 5.811], [2.024, 1.841, 5.772], [4.884, 6.538, 9.858], [10.212, 1.249, 8.966], [0.423, 7.21, 5.555], [0.58, 5.734, 7.605], [1.295, 9.807, 5.84], [1.266, 4.502, 5.446], [0.193, 8.676, 6.28], [4.777, 6.506, 11.491], [7.483, 5.093, 11.493], [8.729, 1.467, 9.554], [8.742, 6.107, 11.386], [4.761, 1.0, 17.241], [7.149, 1.491, 13.285], [4.518, 3.118, 15.246], [9.211, 6.918, 23.719], [9.438, 3.825, 20.506], [7.461, 9.671, 25.493], [5.714, 8.382, 25.113], [6.786, 2.8, 20.3], [2.216, 4.399, 23.529], [4.091, 1.067, 21.79], [3.965, 1.988, 25.552], [8.2, 9.876, 15.834], [7.354, 10.295, 19.922], [1.9, 10.14, 18.908], [9.218, 3.14, 25.117], [0.463, 0.555, 24.018], [5.719, 4.39, 23.532], [0.467, 1.989, 25.546], [8.525, 3.827, 16.108], [10.143, 8.282, 20.946], [8.699, 8.192, 17.941], [9.212, 8.383, 25.111], [7.905, 10.126, 18.032], [3.959, 9.673, 25.487], [7.463, 7.231, 25.54], [6.184, 8.921, 17.787], [4.006, 10.189, 16.609], [7.709, 7.993, 21.389], [5.032, 9.352, 20.802], [7.463, 5.8, 24.013], [8.992, 9.915, 21.259], [7.585, 1.021, 21.985], [4.103, 6.438, 21.947], [5.714, 7.646, 21.406], [8.613, 1.492, 17.636], [2.266, 6.454, 21.232], [3.96, 7.233, 25.539], [3.963, 4.428, 25.485], [0.555, 8.462, 19.085], [10.454, 4.687, 16.322], [0.459, 9.674, 25.484], [3.962, 5.802, 24.013], [6.936, 6.985, 18.057], [2.713, 5.09, 19.881], [7.467, 1.986, 25.554], [3.964, 0.555, 24.025], [0.465, 4.429, 25.48], [9.14, 6.442, 20.906], [5.717, 9.641, 23.534], [2.214, 6.921, 23.715], [5.718, 3.137, 25.12], [2.216, 1.669, 23.731], [0.17, 0.479, 21.827], [5.713, 6.915, 23.723], [0.435, 5.775, 21.883], [2.211, 9.645, 23.529], [9.216, 4.394, 23.53], [2.216, 3.14, 25.115], [5.716, 1.666, 23.738], [5.806, 0.902, 20.768], [0.19, 6.359, 19.426], [9.214, 1.669, 23.733], [7.465, 0.552, 24.026], [0.54, 8.317, 17.04], [5.427, 7.016, 19.497], [7.591, 5.346, 21.88], [2.212, 8.385, 25.108], [9.792, 10.176, 19.222], [8.091, 3.365, 21.782], [0.462, 5.804, 24.007], [7.468, 4.427, 25.488], [9.207, 9.644, 23.532], [0.859, 4.346, 19.406], [9.404, 8.198, 15.821], [0.464, 7.233, 25.535], [6.264, 0.818, 16.643], [7.183, 5.206, 15.172], [2.112, 0.802, 20.913], [2.148, 9.102, 15.863], [3.843, 4.597, 15.334], [4.081, 8.947, 18.772], [7.885, 1.738, 15.366], [6.237, 5.202, 17.308], [1.133, 0.799, 16.009], [4.799, 0.862, 18.872], [1.582, 4.994, 17.52], [1.482, 2.424, 19.652], [4.157, 2.427, 16.728], [0.136, 8.939, 14.388], [1.108, 1.924, 14.092], [2.385, 0.406, 12.924], [9.528, 6.226, 15.458], [3.899, 2.088, 14.091], [2.534, 7.672, 14.193], [7.164, 7.312, 15.881], [1.04, 3.932, 14.966], [3.698, 5.483, 17.618], [0.416, 1.28, 17.995], [1.408, 8.559, 12.695], [2.348, 8.013, 20.088], [8.114, 5.813, 19.207], [7.915, 3.654, 18.452], [6.111, 3.262, 15.114], [2.316, 5.371, 13.676], [6.092, 9.192, 15.456]]}, "structure_after_r2SCAN": {"cell_angstrom": [10.5, 10.5, 31.0], "elements": "O O Si O Si O O O O O Si Si O O O O O O O Si O O Si O O O O O Si O O O O Si O Si O Si O O Si O O O Si O O O Si O Si Si Si Si Si O O O O O O O O O Si Si Si Si O Si O Si O O O Hf O O O O O O O Hf Hf O O O O O Hf Hf O O O O O O Hf Hf O O Hf O Hf O O Hf Hf O Hf Hf O O Hf O Hf O O Hf O O O O O O Hf O Hf O O Hf O O O Hf O Hf Hf O O Hf Hf O O Gd Gd Gd O Gd Gd O O O O O O O Gd O O O O O O Gd Gd Gd O O Gd O Gd Gd", "tags": "111011001000011111000100110010101011101010011011010000000011000001111111212212121112222111212211112111111221122112221222212122221122111211222112111111111111111111111111111111", "positions_angstrom": [[1.686, 3.565, 12.349], [10.352, 4.843, 9.862], [1.139, 0.742, 9.382], [2.556, 7.418, 8.916], [3.749, 1.21, 12.445], [9.499, 2.123, 13.507], [2.048, 0.667, 8.089], [3.734, 3.728, 6.155], [1.33, 9.694, 10.034], [0.396, 8.59, 7.871], [4.088, 7.032, 8.566], [5.14, 9.681, 7.036], [4.251, 5.845, 7.478], [3.462, 7.465, 16.883], [4.85, 0.141, 11.98], [7.934, 4.053, 12.583], [0.224, 7.459, 10.22], [0.598, 6.255, 12.299], [7.866, 5.01, 7.766], [4.957, 4.532, 6.84], [5.914, 10.472, 8.238], [8.145, 10.487, 9.651], [1.022, 4.642, 8.729], [4.654, 8.32, 7.776], [8.881, 2.176, 10.925], [6.31, 8.976, 10.413], [7.579, 8.41, 8.067], [7.849, 2.363, 8.506], [8.312, 2.394, 12.43], [9.134, 9.117, 5.994], [10.075, 3.512, 17.77], [1.551, 3.405, 7.817], [7.074, 4.31, 10.121], [1.189, 8.236, 9.219], [6.462, 8.952, 13.185], [10.24, 6.067, 10.964], [4.424, 8.03, 11.852], [7.139, 3.821, 8.586], [3.684, 5.472, 12.022], [9.204, 5.132, 5.623], [2.367, 3.21, 10.952], [6.347, 9.361, 5.961], [3.873, 10.435, 6.363], [2.287, 4.439, 9.834], [5.599, 9.203, 11.877], [7.524, 7.031, 5.88], [6.23, 5.974, 12.071], [1.503, 1.923, 10.367], [2.306, 0.413, 6.505], [3.759, 2.4, 11.305], [7.704, 5.474, 6.218], [7.001, 9.549, 9.061], [0.225, 5.644, 6.011], [2.143, 3.384, 6.275], [7.676, 8.526, 6.441], [5.615, 3.677, 8.056], [6.231, 4.824, 5.811], [2.024, 1.841, 5.772], [4.89, 6.512, 9.844], [10.174, 1.122, 8.833], [0.423, 7.21, 5.555], [0.58, 5.734, 7.605], [1.295, 9.807, 5.84], [1.266, 4.502, 5.446], [0.193, 8.676, 6.28], [4.757, 6.473, 11.473], [7.461, 5.126, 11.438], [8.748, 1.454, 9.499], [8.654, 6.189, 11.227], [4.697, 0.983, 17.057], [7.119, 1.522, 12.971], [4.488, 3.081, 15.052], [9.167, 6.882, 23.373], [9.349, 3.78, 20.23], [7.418, 9.635, 25.146], [5.67, 8.346, 24.767], [6.68, 2.777, 20.06], [2.172, 4.362, 23.183], [4.045, 0.968, 21.523], [3.922, 1.952, 25.205], [8.1, 9.826, 15.625], [7.283, 10.279, 19.643], [1.812, 10.045, 18.54], [9.174, 3.103, 24.771], [0.419, 0.518, 23.672], [5.676, 4.354, 23.186], [0.423, 1.952, 25.2], [8.497, 3.785, 15.86], [10.096, 8.231, 20.65], [8.648, 8.143, 17.68], [9.168, 8.347, 24.765], [7.855, 10.081, 17.779], [3.915, 9.636, 25.141], [7.419, 7.194, 25.193], [6.146, 8.866, 17.578], [3.962, 10.185, 16.387], [7.658, 7.954, 21.038], [5.012, 9.27, 20.52], [7.419, 5.763, 23.666], [8.946, 9.87, 20.945], [7.557, 0.986, 21.666], [4.049, 6.408, 21.629], [5.676, 7.562, 21.102], [8.561, 1.447, 17.401], [2.204, 6.443, 20.972], [3.917, 7.196, 25.192], [3.92, 4.392, 25.138], [0.458, 8.383, 18.775], [10.381, 4.688, 16.136], [0.415, 9.638, 25.137], [3.918, 5.765, 23.666], [6.888, 6.932, 17.799], [2.642, 5.07, 19.65], [7.424, 1.95, 25.208], [3.92, 0.518, 23.679], [0.421, 4.393, 25.134], [9.089, 6.409, 20.618], [5.673, 9.605, 23.188], [2.17, 6.885, 23.369], [5.674, 3.1, 24.773], [2.172, 1.632, 23.384], [0.115, 0.43, 21.506], [5.669, 6.879, 23.376], [0.384, 5.714, 21.552], [2.167, 9.608, 23.183], [9.172, 4.357, 23.183], [2.172, 3.104, 24.769], [5.673, 1.629, 23.391], [5.762, 0.854, 20.519], [0.099, 6.309, 19.115], [9.17, 1.633, 23.387], [7.421, 0.515, 23.68], [0.456, 8.174, 16.749], [5.351, 6.908, 19.202], [7.533, 5.328, 21.563], [2.168, 8.348, 24.762], [9.72, 10.106, 18.934], [8.009, 3.331, 21.498], [0.419, 5.767, 23.661], [7.424, 4.391, 25.141], [9.164, 9.608, 23.186], [0.805, 4.313, 19.168], [9.288, 8.132, 15.58], [0.42, 7.197, 25.188], [6.208, 0.793, 16.496], [7.142, 5.167, 14.884], [2.088, 0.693, 20.594], [2.07, 9.105, 15.658], [3.85, 4.567, 15.137], [4.008, 8.891, 18.511], [7.842, 1.674, 15.143], [6.209, 5.144, 17.06], [1.078, 0.733, 15.78], [4.679, 0.846, 18.684], [1.547, 4.945, 17.297], [1.447, 2.399, 19.396], [4.11, 2.413, 16.534], [-0.011, 8.927, 14.165], [1.098, 1.901, 13.924], [2.357, 0.36, 12.721], [9.45, 6.18, 15.178], [3.866, 2.036, 13.914], [2.469, 7.703, 13.969], [7.105, 7.271, 15.664], [0.984, 3.895, 14.834], [3.706, 5.434, 17.488], [0.339, 1.27, 17.749], [1.256, 8.571, 12.497], [2.261, 7.951, 19.768], [8.064, 5.791, 18.931], [7.826, 3.62, 18.197], [6.078, 3.178, 14.899], [2.27, 5.41, 13.628], [5.94, 9.131, 15.29]]}, "run_times": ["melt and quench of 2 cells with the learned potential PET-MAD, 64 runs (174 atoms): 2,160 to 6,438 s each on 4 vCPUs (AMD EPYC, Intel Xeon).", "r²SCAN relaxation in VASP, 128 runs (174 atoms): 1,332 to 7,507 s each on 16 vCPUs (AMD EPYC, Intel Xeon).", "HSE06 single point in VASP, 4 runs (174 atoms): 1,498 to 1,744 s each on 16 vCPUs (AMD EPYC)."]}